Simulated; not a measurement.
{"step": "CHNH* → CNH* + H*", "face": "NiAl(110)", "about": "Part of a network of reactions for the thermal atomic layer deposition of NiAl on itself. The slab was cut from the crystal at rev-vdW-DF2's lattice (a = 2.881 Å), and is 6.2 Å thick, with its lowest 50% of atoms held and Al and Ni outermost. In rev-vdW-DF2 it had the lowest surface energy of 8 endings of 5 low-index faces that aren't polar, each in its smallest cell, at chemical potentials midway between those of the film's equilibria with its two neighbouring solids. In rev-vdW-DF2's tests of this slab with Cl, CO and an adatom, a finer k-mesh than the energies' moved an energy of adsorption by up to 0.02 eV (1.2%), a wider cell (where the site was the same) by 0.01 eV (1.1%), and more held layers by 0.04 eV (2.9%), where the percentages are of those energies' mean size.", "method": "Plane-wave PAW DFT in our DFT code. rev-vdW-DF2 made the structures and vibrations, from starts that learned potentials proposed, and r²SCAN+rVV10, optB88-vdW and RPBE are single points on those structures. optB88-vdW is close kin to rev-vdW-DF2, so their agreement shows little, and RPBE has no dispersion, so it binds large fragments too weakly. A star marks what is adsorbed. Each fragment is alone in its cell on a clean face, where a film that grows is crowded and rough. Energies are electronic, with no zero-point energy unless they say so. The slab is Al32Ni32, with its lowest 32 atoms held, in a cell of 0.94 nm² by 22.5 Å, with a dipole correction. Its k-mesh is 2×2 shifted for structures and 3×3 for energies, which are extrapolated from a Gaussian smearing of 0.2 eV. Each energy had a search for lower electronic states. rev-vdW-DF2's also tested for a magnet, and the other methods have spin only where it found one. Wavenumbers are with the slab held still, so by the reduced mass the stretch of a bond to one of its atoms is too low, by up to about half where that atom is much the lighter. Reactants and products are each at their lowest found, and apart, from runs that aren't among those timed here. Atoms count as bonded within 1.22 times the sum of their covalent radii plus 0.1 Å, and hollows of different stacking aren't told apart.", "search": "The learned potential PET-MAD began 18 scans and 40 guesses with the bonds half made, and refined the lowest, which it also tried at 24 other places. Another learned potential climbed from 32 copies of the lowest tops. DFT tried 1 of the lowest paths, and a lower one may exist. Moves between sites and conformers are taken to be faster than the step. One calculator jumped between all these structures, which is the likely cause of any warning on its trajectory's energy.", "known_errors": ["Against 15 barriers of small molecules on Ru, Rh, Ir and NiAl, derived from measurements (three are those of functionals that match molecular beams, one of them RPBE), the mean absolute error was 0.41 eV (46% of the mean size) in rev-vdW-DF2, 0.50 (55%) in r²SCAN+rVV10, 0.35 (39%) in optB88-vdW and 0.16 (18%) in RPBE. On average rev-vdW-DF2 put the 7 from the gas 0.56 eV (77%) too low, the 5 splittings on the surface 0.29 eV (31%) too low and the 3 recombinations 0.28 eV (22%) too high. In rev-vdW-DF2, 29 differences between them of over 0.2 eV (0.87 on average) were 58% off, and 86% had the right sign. So rev-vdW-DF2 missed our pass mark (0.2 eV and 25%, with differences under 50% off and 85% right in sign). RPBE met it. Trends between faces are barely tested. No measured case had a halogen, a precursor or a large ligand, or was on Mo or a silicide.", "A random 162 steps were searched again on PET-MAD alone, about three times as hard and from another seed. In rev-vdW-DF2 its top was over 0.1 eV lower (about 14% of a typical barrier) in 24, and that much higher in 11. Only 10 of the lower ones were converged saddles that lead to the products, and those were at most 0.5 eV lower.", "As a test of the program alone, VASP made r²SCAN+rVV10 single points on the same structures for 1099 steps of smaller fragments without spin. Its barriers differed from our DFT code's by a mean 0.004 eV (0.6% of their mean size), and by at most 0.03."], "outcome": "The top is a saddle that was converged on DFT's forces, with a negative curvature along its mode. DFT relaxations from its two sides gave the structures before and after it. Those could stop at 0.05 eV/Å, so either may be a shelf and no true minimum.", "top_above_the_reactants_eV": {"rev-vdW-DF2": 0.99, "r²SCAN+rVV10": 1.0, "optB88-vdW": 1.03, "RPBE": 1.1, "range": "0.11 eV, 11% of their mean size (0.04 eV without RPBE)"}, "reaction_energy_eV": {"rev-vdW-DF2": 0.25, "r²SCAN+rVV10": 0.16, "optB88-vdW": 0.29, "RPBE": 0.38, "range": "0.22 eV, 81% of their mean size (0.13 eV without RPBE)", "signs": "agree"}, "rates": {"about": "By transition-state theory, at kT/h over the highest in free energy of the top and the two sides, with no tunnelling, diffusion or count of equivalent paths. Where two fragments meet, a constant is per site, and is to be multiplied by both coverages. The adsorbate's atoms vibrate harmonically on a rigid slab, with imaginary modes and those under 50 cm⁻¹ raised to that, which understates the entropy of what is loosely bound.", "°C": [200, 300, 400], "forward": {"rev-vdW-DF2_zero_point_change_to_the_top_eV": -0.15, "rev-vdW-DF2_prefactor_over_the_top_at_300_°C_per_s": "9.4e+12", "log10_rate_constant_per_s": {"rev-vdW-DF2": [3.9, 5.6, 6.7], "r²SCAN+rVV10": [3.8, 5.5, 6.7], "optB88-vdW": [3.5, 5.2, 6.4], "RPBE": [2.8, 4.6, 5.9], "range": [1.1, 1.0, 0.8], "range_without_RPBE": [0.4, 0.4, 0.3]}}, "backward": {"rev-vdW-DF2_zero_point_change_to_the_top_eV": 0.0, "rev-vdW-DF2_prefactor_over_the_top_at_300_°C_per_s": "8.5e+12", "log10_rate_constant_per_s": {"rev-vdW-DF2": [5.0, 6.4, 7.4], "r²SCAN+rVV10": [4.0, 5.6, 6.7], "optB88-vdW": [5.0, 6.4, 7.4], "RPBE": [5.3, 6.7, 7.7], "range": [1.3, 1.1, 1.0], "range_without_RPBE": [1.0, 0.8, 0.7]}}}, "in_rev-vdW-DF2": {"apart": {"CHNH*": "C to 1 Al and 2 Ni; N to 1 Al and 1 Ni", "CNH*": "C to 2 Al and 2 Ni; N to 1 Al and 1 Ni", "H*": "H to 1 Al and 2 Ni"}, "along_the_path": {"before": {"eV_against_the_top_on_the_structures_mesh": -1.01, "parting_C1–H2_Å": 1.11, "bonded": "C to 1 Al and 2 Ni; N to 1 Al and 1 Ni"}, "top": {"eV_against_the_top_on_the_structures_mesh": 0.0, "parting_C1–H2_Å": 1.54, "bonded": "C to 1 Al and 2 Ni; H to 1 Ni; N to 1 Al and 1 Ni"}, "after": {"eV_against_the_top_on_the_structures_mesh": -0.72, "parting_C1–H2_Å": 3.03, "bonded": "C to 2 Al and 2 Ni; H to 1 Al and 2 Ni; N to 1 Al and 1 Ni"}}, "at_the_top": {"bonds_to_the_slab_Å": {"C1–Ni(s)": [1.93, 2.14], "C1–Al(s)": [1.99], "H2–Ni(s)": [1.5], "N3–Al(s)": [1.96], "N3–Ni(s)": [2.06]}, "own_bonds_Å": {"C1–N3": 1.38, "N3–H4": 1.02}, "bader_charge_e": -1.44, "bader_charges_e": {"C1": -0.42, "H2": -0.04, "N3": -1.36, "H4": 0.39}, "work_function_eV": {"clean": 4.89, "with_it": 4.46}, "d_band_centre_of_the_bonded_atoms_when_clean_eV": -1.53, "largest_move_of_a_slab_atom_Å": 0.27, "wavenumbers_cm-1": "744i 266 343 372 402 464 605 636 1168 1192 1849 3354", "structure_Å": "C1 0.00 0.00 0.98; H2 1.05 1.05 1.37; N3 0.49 -1.20 1.42; H4 0.05 -1.67 2.22; Al(s) -1.58 0.87 0.13; Ni(s) 1.17 1.07 -0.13; Ni(s) -0.77 -1.65 -0.15; Al(s) 1.91 -1.56 0.13"}}, "run_times": ["a search for a fragment's poses with the learned potential PET-MAD (68 atoms): 92 s on 16 vCPUs (AMD EPYC).", "a search for a step's saddles with the learned potential PET-MAD (68 atoms): 385 s on 16 vCPUs (AMD EPYC).", "rev-vdW-DF2 search for a saddle and its ends in our DFT code, with the learned potential PET-MAD choosing the steps (68 atoms): 538 s on 16 vCPUs (AMD EPYC).", "rev-vdW-DF2 relaxation of a slab in our DFT code (64 atoms): 23 s on 16 vCPUs (AMD EPYC).", "rev-vdW-DF2 single point on a slab in our DFT code, with a search for lower electronic states, 3 runs (64 to 68 atoms): 11 to 237 s each on 16 vCPUs (AMD EPYC).", "r²SCAN+rVV10 single point on a slab in our DFT code, with a search for lower electronic states, 2 runs (64 to 68 atoms): 71 to 91 s each on 16 vCPUs (AMD EPYC).", "optB88-vdW single point on a slab in our DFT code, with a search for lower electronic states, 2 runs (64 to 68 atoms): 18 to 42 s each on 16 vCPUs (AMD EPYC).", "RPBE single point on a slab in our DFT code, with a search for lower electronic states, 2 runs (64 to 68 atoms): 17 to 28 s each on 16 vCPUs (AMD EPYC).", "searches for saddles and their ends with a learned potential, and not DFT (68 atoms): 18 s on one shared H100.", "rev-vdW-DF2 force constants of an adsorbate by finite differences in our DFT code (68 atoms): 220 s on 16 vCPUs (AMD EPYC)."]}